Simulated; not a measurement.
{"material": "Tl on AlGaAs₂(001)", "family": "semiconductors under one contact", "design": {"semiconductor": "AlGaAs2", "face": "(001)", "contact": "Tl"}, "name": "Tl on AlGaAs₂(001)", "semiconductor": "AlGaAs2", "semiconductor_face": "(001)", "contact": "Tl", "contact_structure": "hcp", "contact_space_group": "P6_3/mmc", "spin": "none, so any magnetic order is left out", "terminating_element": null, "segregated_element": null, "method": "Periodic cells of alternating semiconductor and contact, each with two interfaces and its own orientation of the contact, which takes the strain. The learned potential PET-MAD chose each cell's endings and arrangement. Our DFT code then relaxed all but the semiconductor's middle in r²SCAN (PAW, 480 eV). A barrier joins r²SCAN's Fermi level to the bulk's HSE06 band edges through the electrostatic potential in that middle, with spin–orbit coupling in the valence edge. It and the interface energy are means of the cell's two interfaces. The interface energy is against the bulk semiconductor and the strained contact, whose strain energy is the learned potential's, at the chemical potentials given, which are in the middle of any range that is left free, and against the pure element for any added atoms. That with no reservoir has each cell at the potentials that favour it least, of those that the two crystals allow with the difference between the two mixed elements held as given. A relaxation has settled once its forces are under 0.12 eV/Å and the next step promises under 0.03 eV, or once they are under 0.35 eV/Å and two steps have gained under 0.03 eV.", "check_against_measurements": {"summary": "The calculated electron barriers were compared with 84 published values, for cleanly laid metals and a few silicides on 16 semiconductors, and their difference between two semiconductors under one contact was 0.42 eV off (root mean square), or 0.38 eV without two partly finished cases. Diamond, SiC, GaN and ZnO were then set aside, as their barriers had been 0.6 to 1.2 eV off in separate checks of changing the contact, and on the other eleven it was 0.30 eV off, against 0.58 eV for predicting none, with barriers that were 0.16 eV too low on average, and nearly 0.4 eV on ZnS, ZnTe and CdTe. The difference between two contacts on one III–V crystal was worse than predicting none, and so was that between two nitrides or other such compounds on Si or Ge. On Ge, counting a later comparison, six of the seven contacts that were calculated under 0.35 eV measure 0.49 to 0.60. The ordered alloys, InAs, GaSb, AlSb, AlP, BP, BAs, BeTe, CdSe, the polar faces of CdS, compound contacts on any of these but Si and Ge, hole barriers, interface energies and the effect of changing the face are unchecked.", "properties": {"electron barrier": {"bar": "missed, with an error in a change of 0.42 eV, against a bar of 0.40 and 1.50 for predicting no change, once two partly finished cases are counted", "least_change_taken_as_resolved": "0.45 eV"}}, "failed": {"a barrier's change between two contacts on one III–V crystal": "an error in a change of 0.22 eV, against a bar of 0.40 and 0.17 for predicting no change", "a barrier's change between two nitrides or other such compounds on Si or Ge": "an error in a change of 0.36 eV, against a bar of 0.40 and 0.26 for predicting no change"}}, "notes": ["arsenic's chemical potential is against its layers as r²SCAN relaxed them, which lie much further apart than in grey arsenic", "every interface is clean and at 0 K; the search lets the outer 3 to 4 Å of each crystal mix, which for a reactive metal can take up most or all of the contact, as that may be only 11 Å thick", "the search is short and can miss the lowest arrangement, and the barriers have no image lowering or band bending", "the k-mesh is shifted to leave out the zone's centre, so states at a band's very edge aren't sampled; a negative barrier means that the Fermi level lies in the band, and its size is rough", "VASP supplied the band edges' small steps from the k-mesh to the true extrema, and the spin–orbit shift", "the two mixed elements' chemical potentials differ as the energies of formation of AlAs and GaAs do, or as nearly as the contact allows", "AlGaAs₂ is an ordered crystal, which stands for the alloy with equal parts", "a parent compound's calculated gap is 0.2 to 0.4 eV too narrow, so this crystal's is probably narrower than the real alloy's"], "caution": "Some of these results are doubtful; see the notes after them.", "electron_barrier_eV": 1.16, "hole_barrier_eV": 0.57, "hse06_band_gap_eV": 1.74, "interface_energy_J_per_m2": 0.69, "interface_energy_with_no_reservoir_J_per_m2": 0.94, "values_are": "means over the cells", "cells_without_a_result": 0, "barrier_standard_error_eV": 0.08, "barrier_standard_error_is": "from the 0.14 eV by which such a contact's cells usually scatter", "chemical_potentials_against_the_elements_eV": {"Al": -0.79, "Ga": -0.45, "As": -0.45, "Tl": 0.0}, "cells": [{"contact_face": "(10-10)", "contact_strains_percent": [1.9, -3.6], "area_angstrom2": 96.7, "formula": "Al24As54Ga24Tl42", "electron_barrier_eV": 1.19, "hole_barrier_eV": 0.55, "interface_energy_J_per_m2": 0.7, "k_mesh": [6, 2, 1], "largest_force_eV_per_angstrom": 0.041, "relaxation_settled": true, "thickest_mixed_layer_angstrom": 0.0, "contact_atoms": 42, "contact_atoms_over_3.6_angstrom_from_the_semiconductors": 28, "structure_from_the_learned_potential": {"lattice_angstrom": [[4.015, 4.015, 0.0], [-12.044, 12.044, 0.0], [4.854, -4.922, 37.982]], "species": ["Tl", "Tl", "Tl", "Tl", "Tl", "Tl", "Tl", "Tl", "Tl", "Tl", "Tl", "As", "As", "As", "As", "As", "As", "Al", "Al", "Al", "Al", "Al", "Al", "As", "As", "As", "As", "As", "As", "Ga", "Ga", "Ga", "Ga", "Ga", "Ga", "As", "As", "As", "As", "As", "As", "Al", "Al", "Al", "Al", "Al", "Al", "As", "As", "As", "As", "As", "As", "Ga", "Ga", "Ga", "Ga", "Ga", "Ga", "As", "As", "As", "As", "As", "As", "Al", "Al", "Al", "Al", "Al", "Al", "As", "As", "As", "As", "As", "As", "Ga", "Ga", "Ga", "Ga", "Ga", "Ga", "As", "As", "As", "As", "As", "As", "Al", "Al", "Al", "Al", "Al", "Al", "As", "As", "As", "As", "As", "As", "Ga", "Ga", "Ga", "Ga", "Ga", "Ga", "As", "As", "As", "As", "As", "As", "Tl", "Tl", "Tl", "Tl", "Tl", "Tl", "Tl", "Tl", "Tl", "Tl", "Tl", "Tl", "Tl", "Tl", "Tl", "Tl", "Tl", "Tl", "Tl", "Tl", "Tl", "Tl", "Tl", "Tl", "Tl", "Tl", "Tl", "Tl", "Tl", "Tl", "Tl"], "cartesian_positions_angstrom": [[-2.75, 7.818, -15.598], [2.18, 2.578, -16.576], [-5.869, 10.592, -15.322], [-0.364, 5.179, -16.162], [-8.176, 12.652, -14.091], [-4.205, 9.454, -12.786], [-4.567, 13.182, -13.233], [-4.028, 5.929, -12.785], [-7.566, 15.83, -13.357], [0.072, 6.448, -12.951], [0.259, 3.111, -13.156], [-1.913, 4.036, -11.466], [2.355, 4.026, -11.432], [-2.031, 8.031, -11.447], [-6.412, 8.026, -11.459], [-9.33, 12.028, -11.239], [-6.737, 12.052, -11.274], [-1.99, 6.026, -9.961], [-2.079, 10.049, -9.974], [-1.921, 2.035, -10.008], [-9.862, 14.119, -9.938], [-6.215, 9.971, -9.938], [-10.055, 10.02, -9.861], [-4.041, 6.024, -8.576], [0.088, 2.021, -8.583], [0.05, 6.031, -8.58], [-4.11, 10.024, -8.578], [-7.988, 14.13, -8.404], [-8.09, 9.967, -8.407], [-4.03, 8.021, -7.135], [0.005, 8.032, -7.133], [0.023, 4.03, -7.142], [-8.032, 12.048, -7.072], [0.016, 0.084, -7.053], [-4.032, 11.966, -7.055], [-6.033, 12.03, -5.64], [-10.027, 12.058, -5.638], [-2.011, 8.029, -5.69], [-6.015, 8.014, -5.664], [2.002, 4.03, -5.662], [-1.994, 4.017, -5.691], [-6.022, 10.037, -4.256], [-10.037, 10.037, -4.256], [-2.007, 6.022, -4.256], [-6.022, 6.022, -4.256], [2.007, 2.007, -4.256], [-2.007, 2.007, -4.256], [-4.015, 10.037, -2.844], [-8.029, 10.037, -2.844], [0.0, 6.022, -2.844], [-4.015, 6.022, -2.844], [-8.029, 14.051, -2.844], [0.0, 2.007, -2.844], [-8.029, 8.029, -1.422], [-8.029, 12.044, -1.422], [-4.015, 4.015, -1.422], [-4.015, 8.029, -1.422], [0.0, 0.0, -1.422], [0.0, 4.015, -1.422], [-6.022, 12.044, 0.0], [-10.037, 12.044, 0.0], [-2.007, 8.029, 0.0], [-6.022, 8.029, 0.0], [2.007, 4.015, 0.0], [-2.007, 4.015, 0.0], [-6.022, 10.037, 1.411], [-10.037, 10.037, 1.411], [-2.007, 6.022, 1.411], [-6.022, 6.022, 1.411], [2.007, 2.007, 1.411], [-2.007, 2.007, 1.411], [-4.015, 10.037, 2.822], [-8.029, 10.037, 2.822], [0.0, 6.022, 2.822], [-4.015, 6.022, 2.822], [-8.029, 14.051, 2.822], [0.0, 2.007, 2.822], [-8.029, 8.029, 4.245], [-8.029, 12.044, 4.245], [-4.015, 4.015, 4.245], [-4.015, 8.029, 4.245], [0.0, 0.0, 4.245], [0.0, 4.015, 4.245], [-6.02, 12.053, 5.698], [-10.02, 12.034, 5.67], [-2.023, 8.03, 5.671], [-6.022, 8.023, 5.695], [2.022, 4.02, 5.646], [-2.022, 3.999, 5.647], [-9.95, 14.064, 7.042], [-2.094, 5.999, 7.043], [2.005, 6.015, 7.062], [-6.025, 10.037, 7.119], [-10.026, 10.055, 7.131], [-2.02, 10.019, 7.119], [0.072, 2.04, 8.374], [-0.077, 5.956, 8.381], [-8.024, 10.087, 8.559], [-4.017, 10.004, 8.551], [-8.017, 14.134, 8.564], [-4.036, 5.92, 8.557], [-0.032, 3.986, 9.843], [0.069, 0.168, 9.924], [-8.029, 8.043, 9.952], [-8.003, 12.125, 10.011], [-0.075, 7.83, 9.924], [-4.004, 7.953, 9.964], [1.987, 4.717, 11.232], [-2.005, 3.282, 11.282], [-10.038, 12.371, 11.443], [-6.006, 12.117, 11.492], [-2.008, 7.635, 11.482], [-6.022, 7.976, 11.474], [-6.878, 14.298, 13.166], [-4.544, 5.811, 12.789], [-4.058, 9.998, 12.779], [-7.562, 10.072, 12.954], [-0.814, 5.46, 13.215], [1.842, 2.472, 13.33], [-1.319, 1.835, 14.083], [-4.825, 13.678, 16.11], [-6.176, 7.271, 15.608], [-3.391, 4.122, 15.302], [-7.449, 16.227, 16.598], [-2.812, 7.811, 15.13], [-8.214, 12.962, 15.96], [-1.251, 6.003, 17.472], [-5.556, 10.549, 15.756], [1.164, 3.598, 16.528], [-9.764, 10.639, 19.145], [-0.198, 1.082, 19.877], [-1.863, 2.623, 17.722], [-4.671, 5.48, 18.01], [-7.178, 8.068, 18.846], [-9.116, 14.011, 19.108], [0.365, 4.448, 19.948], [-2.526, 7.249, 20.285], [-4.018, 8.935, 18.12], [-6.521, 11.419, 18.805], [-10.667, 11.538, 22.225], [-1.38, 2.249, 22.851], [-3.18, 3.857, 20.515], [-5.599, 6.282, 21.397], [-8.274, 8.924, 21.991]]}, "structure_relaxed_in_r2scan": {"lattice_angstrom": [[4.015, 4.015, 0.0], [-12.044, 12.044, 0.0], [4.147, -4.464, 38.152]], "species": ["Tl", "Tl", "Tl", "Tl", "Tl", "Tl", "Tl", "Tl", "Tl", "Tl", "Tl", "As", "As", "As", "As", "As", "As", "Al", "Al", "Al", "Al", "Al", "Al", "As", "As", "As", "As", "As", "As", "Ga", "Ga", "Ga", "Ga", "Ga", "Ga", "As", "As", "As", "As", "As", "As", "Al", "Al", "Al", "Al", "Al", "Al", "As", "As", "As", "As", "As", "As", "Ga", "Ga", "Ga", "Ga", "Ga", "Ga", "As", "As", "As", "As", "As", "As", "Al", "Al", "Al", "Al", "Al", "Al", "As", "As", "As", "As", "As", "As", "Ga", "Ga", "Ga", "Ga", "Ga", "Ga", "As", "As", "As", "As", "As", "As", "Al", "Al", "Al", "Al", "Al", "Al", "As", "As", "As", "As", "As", "As", "Ga", "Ga", "Ga", "Ga", "Ga", "Ga", "As", "As", "As", "As", "As", "As", "Tl", "Tl", "Tl", "Tl", "Tl", "Tl", "Tl", "Tl", "Tl", "Tl", "Tl", "Tl", "Tl", "Tl", "Tl", "Tl", "Tl", "Tl", "Tl", "Tl", "Tl", "Tl", "Tl", "Tl", "Tl", "Tl", "Tl", "Tl", "Tl", "Tl", "Tl"], "cartesian_positions_angstrom": [[-2.302, 7.92, -15.211], [3.322, 2.742, -16.714], [-5.831, 10.512, -15.714], [0.792, 5.665, -16.397], [-8.165, 12.548, -14.039], [-4.226, 9.565, -12.859], [-4.442, 13.081, -13.153], [-4.184, 6.024, -12.864], [-7.725, 15.821, -13.44], [0.062, 6.458, -12.894], [0.22, 3.061, -12.992], [-1.975, 4.06, -11.434], [2.329, 4.061, -11.378], [-2.106, 8.047, -11.46], [-6.31, 8.013, -11.413], [-9.364, 12.019, -11.241], [-6.794, 12.042, -11.274], [-2.029, 6.056, -9.964], [-2.085, 10.026, -9.957], [-1.95, 2.064, -9.967], [-9.887, 14.118, -9.926], [-6.215, 9.971, -9.918], [-10.078, 10.015, -9.868], [-4.057, 6.022, -8.551], [0.072, 2.032, -8.56], [0.016, 6.045, -8.563], [-4.116, 10.035, -8.561], [-8.002, 14.126, -8.4], [-8.109, 9.962, -8.41], [-4.049, 8.024, -7.125], [-0.007, 8.036, -7.114], [0.013, 4.041, -7.13], [-8.046, 12.042, -7.075], [0.007, 0.087, -7.049], [-4.045, 11.971, -7.044], [-6.048, 12.031, -5.646], [-10.036, 12.057, -5.645], [-2.026, 8.032, -5.691], [-6.03, 8.018, -5.664], [1.997, 4.031, -5.667], [-2.001, 4.016, -5.691], [-6.022, 10.037, -4.256], [-10.037, 10.037, -4.256], [-2.007, 6.022, -4.256], [-6.022, 6.022, -4.256], [2.007, 2.007, -4.256], [-2.007, 2.007, -4.256], [-4.015, 10.037, -2.844], [-8.029, 10.037, -2.844], [0.0, 6.022, -2.844], [-4.015, 6.022, -2.844], [-8.029, 14.051, -2.844], [0.0, 2.007, -2.844], [-8.029, 8.029, -1.422], [-8.029, 12.044, -1.422], [-4.015, 4.015, -1.422], [-4.015, 8.029, -1.422], [0.0, 0.0, -1.422], [0.0, 4.015, -1.422], [-6.022, 12.044, 0.0], [-10.037, 12.044, 0.0], [-2.007, 8.029, 0.0], [-6.022, 8.029, 0.0], [2.007, 4.015, 0.0], [-2.007, 4.015, 0.0], [-6.022, 10.037, 1.411], [-10.037, 10.037, 1.411], [-2.007, 6.022, 1.411], [-6.022, 6.022, 1.411], [2.007, 2.007, 1.411], [-2.007, 2.007, 1.411], [-4.015, 10.037, 2.822], [-8.029, 10.037, 2.822], [0.0, 6.022, 2.822], [-4.015, 6.022, 2.822], [-8.029, 14.051, 2.822], [0.0, 2.007, 2.822], [-8.029, 8.029, 4.245], [-8.029, 12.044, 4.245], [-4.015, 4.015, 4.245], [-4.015, 8.029, 4.245], [0.0, 0.0, 4.245], [0.0, 4.015, 4.245], [-6.02, 12.035, 5.69], [-10.018, 12.019, 5.666], [-2.02, 8.009, 5.659], [-6.02, 8.0, 5.689], [2.022, 3.999, 5.643], [-2.021, 3.978, 5.642], [-9.938, 14.041, 7.041], [-2.085, 5.978, 7.03], [2.009, 5.991, 7.055], [-6.017, 10.014, 7.107], [-10.005, 10.032, 7.122], [-2.014, 9.988, 7.108], [0.078, 2.007, 8.37], [-0.073, 5.914, 8.378], [-8.003, 10.023, 8.555], [-4.011, 9.967, 8.53], [-7.994, 14.095, 8.549], [-4.021, 5.891, 8.535], [-0.033, 3.943, 9.841], [0.075, 0.122, 9.907], [-7.99, 7.971, 9.966], [-7.964, 12.068, 9.973], [-0.072, 7.808, 9.893], [-4.024, 7.921, 9.943], [1.986, 4.662, 11.214], [-2.009, 3.2, 11.272], [-9.99, 12.331, 11.38], [-5.973, 12.018, 11.449], [-2.018, 7.675, 11.414], [-5.99, 7.858, 11.479], [-6.844, 14.225, 13.017], [-4.369, 5.713, 12.818], [-3.883, 9.738, 12.864], [-7.494, 10.009, 12.909], [-0.807, 5.511, 13.08], [1.923, 2.299, 13.411], [-1.313, 1.764, 13.997], [-4.153, 14.447, 16.462], [-5.964, 7.491, 15.277], [-3.384, 3.865, 15.618], [-7.085, 16.944, 16.648], [-2.652, 7.56, 15.432], [-7.87, 13.886, 16.148], [-1.779, 5.6, 17.982], [-5.297, 11.679, 15.253], [0.615, 4.125, 16.3], [-9.635, 11.172, 19.251], [-0.072, 0.799, 20.686], [-1.706, 2.029, 18.217], [-5.208, 5.478, 17.87], [-6.95, 8.1, 18.99], [-9.414, 14.449, 19.153], [0.044, 4.159, 20.24], [-3.419, 7.652, 19.861], [-4.499, 9.493, 17.488], [-6.281, 11.888, 18.935], [-9.952, 12.163, 22.913], [-2.006, 2.756, 22.697], [-3.834, 3.557, 20.059], [-5.368, 5.943, 21.786], [-7.664, 9.548, 21.988]]}}, {"contact_face": "(10-10)", "contact_strains_percent": [5.1, -6.6], "area_angstrom2": 96.7, "formula": "Al24As54Ga24Tl41", "electron_barrier_eV": 1.14, "hole_barrier_eV": 0.6, "interface_energy_J_per_m2": 0.69, "k_mesh": [4, 4, 1], "largest_force_eV_per_angstrom": 0.055, "relaxation_settled": true, "thickest_mixed_layer_angstrom": 0.0, "contact_atoms": 41, "contact_atoms_over_3.6_angstrom_from_the_semiconductors": 26, "structure_from_the_learned_potential": {"lattice_angstrom": [[4.015, 8.029, 0.0], [-8.029, 8.029, 0.0], [-4.332, 2.87, 37.496]], "species": ["Tl", "Tl", "Tl", "Tl", "Tl", "Tl", "Tl", "Tl", "Tl", "Tl", "Tl", "Tl", "Tl", "Tl", "Tl", "As", "As", "As", "As", "As", "As", "Al", "Al", "Al", "Al", "Al", "Al", "As", "As", "As", "As", "As", "As", "Ga", "Ga", "Ga", "Ga", "Ga", "Ga", "As", "As", "As", "As", "As", "As", "Al", "Al", "Al", "Al", "Al", "Al", "As", "As", "As", "As", "As", "As", "Ga", "Ga", "Ga", "Ga", "Ga", "Ga", "As", "As", "As", "As", "As", "As", "Al", "Al", "Al", "Al", "Al", "Al", "As", "As", "As", "As", "As", "As", "Ga", "Ga", "Ga", "Ga", "Ga", "Ga", "As", "As", "As", "As", "As", "As", "Al", "Al", "Al", "Al", "Al", "Al", "As", "As", "As", "As", "As", "As", "Ga", "Ga", "Ga", "Ga", "Ga", "Ga", "As", "As", "As", "As", "As", "As", "Tl", "Tl", "Tl", "Tl", "Tl", "Tl", "Tl", "Tl", "Tl", "Tl", "Tl", "Tl", "Tl", "Tl", "Tl", "Tl", "Tl", "Tl", "Tl", "Tl", "Tl", "Tl", "Tl", "Tl", "Tl", "Tl"], "cartesian_positions_angstrom": [[-0.385, 11.134, -16.031], [0.938, 7.146, -15.935], [-4.653, 6.308, -16.098], [-6.234, 8.974, -16.286], [1.843, 4.074, -15.925], [2.638, 9.771, -15.576], [-2.013, 8.296, -15.129], [-1.601, 4.948, -15.246], [-3.146, 11.829, -14.316], [-4.034, 15.066, -14.054], [0.384, 2.817, -12.985], [-4.567, 9.048, -13.161], [0.197, 9.93, -12.843], [0.262, 6.368, -12.635], [-4.228, 5.601, -12.756], [-2.145, 8.017, -11.559], [-1.932, 4.053, -11.517], [-2.734, 12.03, -11.308], [2.734, 8.06, -11.328], [-5.321, 12.025, -11.323], [-6.708, 8.068, -11.255], [-2.021, 6.054, -10.03], [-2.136, 9.953, -10.005], [-1.885, 2.093, -9.972], [-2.208, 14.043, -9.882], [2.22, 6.03, -9.901], [-5.999, 10.074, -9.855], [-0.007, 10.035, -8.684], [-4.064, 5.998, -8.628], [0.046, 6.054, -8.646], [-4.016, 9.939, -8.438], [0.024, 2.115, -8.446], [-4.017, 14.053, -8.292], [-0.007, 12.02, -7.189], [0.008, 8.053, -7.19], [-4.014, 7.937, -7.075], [-0.004, 4.118, -7.084], [-4.012, 11.973, -7.018], [0.002, 0.078, -7.023], [-1.967, 12.026, -5.669], [-6.005, 8.028, -5.639], [1.99, 4.018, -5.642], [1.971, 8.048, -5.673], [-2.034, 4.03, -5.694], [-1.978, 8.014, -5.692], [-2.007, 10.037, -4.256], [-6.022, 6.022, -4.256], [-6.022, 10.037, -4.256], [2.007, 6.022, -4.256], [2.007, 10.037, -4.256], [-2.007, 6.022, -4.256], [0.0, 10.037, -2.844], [-4.015, 6.022, -2.844], [-4.015, 10.037, -2.844], [-4.015, 14.051, -2.844], [0.0, 2.007, -2.844], [0.0, 6.022, -2.844], [0.0, 12.044, -1.422], [-4.015, 8.029, -1.422], [-4.015, 12.044, -1.422], [0.0, 0.0, -1.422], [0.0, 4.015, -1.422], [0.0, 8.029, -1.422], [-2.007, 12.044, 0.0], [-6.022, 8.029, 0.0], [2.007, 4.015, 0.0], [2.007, 8.029, 0.0], [-2.007, 4.015, 0.0], [-2.007, 8.029, 0.0], [-2.007, 10.037, 1.411], [-6.022, 6.022, 1.411], [-6.022, 10.037, 1.411], [2.007, 6.022, 1.411], [2.007, 10.037, 1.411], [-2.007, 6.022, 1.411], [0.0, 10.037, 2.822], [-4.015, 6.022, 2.822], [-4.015, 10.037, 2.822], [-4.015, 14.051, 2.822], [0.0, 2.007, 2.822], [0.0, 6.022, 2.822], [0.0, 12.044, 4.245], [-4.015, 8.029, 4.245], [-4.015, 12.044, 4.245], [0.0, 0.0, 4.245], [0.0, 4.015, 4.245], [0.0, 8.029, 4.245], [-2.016, 12.062, 5.669], [-6.011, 8.004, 5.67], [2.019, 4.029, 5.671], [2.007, 8.009, 5.674], [-2.005, 4.025, 5.675], [-2.016, 8.008, 5.665], [-2.054, 10.035, 7.034], [-5.976, 10.03, 7.038], [2.008, 10.028, 7.059], [-2.002, 6.02, 7.119], [1.993, 6.02, 7.126], [-6.024, 6.018, 7.131], [0.049, 2.035, 8.403], [-0.053, 9.988, 8.4], [-4.003, 5.952, 8.553], [-4.029, 14.1, 8.552], [-4.014, 10.016, 8.511], [-0.012, 6.024, 8.572], [-0.021, 11.889, 9.918], [0.039, 0.13, 9.922], [-4.036, 12.044, 9.927], [0.023, 3.953, 9.935], [-0.029, 8.091, 9.951], [-3.964, 7.991, 9.947], [2.021, 8.732, 11.37], [-2.002, 3.295, 11.37], [-2.026, 11.943, 11.439], [-6.002, 8.063, 11.445], [1.985, 4.275, 11.434], [-1.975, 7.775, 11.506], [-4.198, 5.91, 12.74], [-3.887, 9.954, 12.823], [0.332, 6.225, 13.045], [-0.555, 9.921, 13.102], [-3.729, 14.051, 12.761], [0.864, 2.192, 13.034], [-1.938, 3.894, 14.563], [-2.599, 7.28, 15.253], [-3.509, 10.4, 16.022], [-1.426, 0.476, 14.655], [1.152, 3.098, 16.249], [0.324, 6.21, 16.708], [-0.21, 9.414, 16.414], [-5.105, 4.684, 15.987], [-6.022, 7.923, 16.007], [-4.474, 13.471, 15.811], [-1.571, 2.444, 18.009], [-2.589, 5.48, 18.196], [-3.193, 8.564, 18.62], [-4.277, 12.021, 18.926], [3.109, 7.356, 18.372], [0.394, 4.778, 19.753], [0.183, 8.164, 19.86], [-0.999, 11.118, 19.072], [-5.741, 6.338, 19.068], [-6.423, 9.556, 19.194]]}, "structure_relaxed_in_r2scan": {"lattice_angstrom": [[4.015, 8.029, 0.0], [-8.029, 8.029, 0.0], [-4.262, 2.919, 37.549]], "species": ["Tl", "Tl", "Tl", "Tl", "Tl", "Tl", "Tl", "Tl", "Tl", "Tl", "Tl", "Tl", "Tl", "Tl", "Tl", "As", "As", "As", "As", "As", "As", "Al", "Al", "Al", "Al", "Al", "Al", "As", "As", "As", "As", "As", "As", "Ga", "Ga", "Ga", "Ga", "Ga", "Ga", "As", "As", "As", "As", "As", "As", "Al", "Al", "Al", "Al", "Al", "Al", "As", "As", "As", "As", "As", "As", "Ga", "Ga", "Ga", "Ga", "Ga", "Ga", "As", "As", "As", "As", "As", "As", "Al", "Al", "Al", "Al", "Al", "Al", "As", "As", "As", "As", "As", "As", "Ga", "Ga", "Ga", "Ga", "Ga", "Ga", "As", "As", "As", "As", "As", "As", "Al", "Al", "Al", "Al", "Al", "Al", "As", "As", "As", "As", "As", "As", "Ga", "Ga", "Ga", "Ga", "Ga", "Ga", "As", "As", "As", "As", "As", "As", "Tl", "Tl", "Tl", "Tl", "Tl", "Tl", "Tl", "Tl", "Tl", "Tl", "Tl", "Tl", "Tl", "Tl", "Tl", "Tl", "Tl", "Tl", "Tl", "Tl", "Tl", "Tl", "Tl", "Tl", "Tl", "Tl"], "cartesian_positions_angstrom": [[-0.415, 11.114, -16.0], [0.958, 7.164, -16.012], [-4.67, 6.312, -16.089], [-6.295, 8.964, -16.398], [1.827, 4.081, -15.97], [2.664, 9.756, -15.524], [-2.027, 8.33, -15.199], [-1.594, 4.955, -15.326], [-3.223, 11.856, -14.298], [-4.023, 15.079, -14.018], [0.41, 2.8, -13.003], [-4.529, 9.024, -13.169], [0.169, 9.898, -12.867], [0.216, 6.332, -12.692], [-4.206, 5.555, -12.788], [-2.157, 8.011, -11.539], [-1.908, 4.055, -11.506], [-2.733, 12.025, -11.283], [2.755, 8.059, -11.315], [-5.302, 12.034, -11.292], [-6.697, 8.058, -11.22], [-2.019, 6.047, -10.024], [-2.131, 9.95, -9.994], [-1.885, 2.09, -9.971], [-2.197, 14.033, -9.861], [2.217, 6.034, -9.888], [-5.995, 10.076, -9.838], [-0.003, 10.035, -8.669], [-4.054, 5.999, -8.606], [0.044, 6.056, -8.63], [-4.01, 9.941, -8.423], [0.022, 2.113, -8.438], [-4.016, 14.055, -8.278], [-0.006, 12.018, -7.177], [0.012, 8.052, -7.18], [-4.014, 7.939, -7.065], [0.0, 4.117, -7.078], [-4.012, 11.973, -7.012], [0.004, 0.08, -7.018], [-1.969, 12.028, -5.669], [-6.008, 8.029, -5.639], [1.991, 4.018, -5.642], [1.974, 8.048, -5.672], [-2.032, 4.031, -5.693], [-1.976, 8.014, -5.691], [-2.007, 10.037, -4.256], [-6.022, 6.022, -4.256], [-6.022, 10.037, -4.256], [2.007, 6.022, -4.256], [2.007, 10.037, -4.256], [-2.007, 6.022, -4.256], [0.0, 10.037, -2.844], [-4.015, 6.022, -2.844], [-4.015, 10.037, -2.844], [-4.015, 14.051, -2.844], [0.0, 2.007, -2.844], [0.0, 6.022, -2.844], [0.0, 12.044, -1.422], [-4.015, 8.029, -1.422], [-4.015, 12.044, -1.422], [0.0, 0.0, -1.422], [0.0, 4.015, -1.422], [0.0, 8.029, -1.422], [-2.007, 12.044, 0.0], [-6.022, 8.029, 0.0], [2.007, 4.015, 0.0], [2.007, 8.029, 0.0], [-2.007, 4.015, 0.0], [-2.007, 8.029, 0.0], [-2.007, 10.037, 1.411], [-6.022, 6.022, 1.411], [-6.022, 10.037, 1.411], [2.007, 6.022, 1.411], [2.007, 10.037, 1.411], [-2.007, 6.022, 1.411], [0.0, 10.037, 2.822], [-4.015, 6.022, 2.822], [-4.015, 10.037, 2.822], [-4.015, 14.051, 2.822], [0.0, 2.007, 2.822], [0.0, 6.022, 2.822], [0.0, 12.044, 4.245], [-4.015, 8.029, 4.245], [-4.015, 12.044, 4.245], [0.0, 0.0, 4.245], [0.0, 4.015, 4.245], [0.0, 8.029, 4.245], [-2.02, 12.062, 5.661], [-6.015, 8.002, 5.661], [2.014, 4.026, 5.661], [2.004, 8.007, 5.665], [-2.007, 4.025, 5.665], [-2.02, 8.012, 5.656], [-2.067, 10.036, 7.029], [-5.985, 10.025, 7.03], [2.001, 10.028, 7.048], [-2.006, 6.022, 7.106], [1.983, 6.014, 7.116], [-6.034, 6.016, 7.121], [0.039, 2.037, 8.392], [-0.061, 9.989, 8.383], [-4.008, 5.949, 8.531], [-4.042, 14.095, 8.538], [-4.027, 10.012, 8.497], [-0.021, 6.025, 8.562], [-0.006, 11.893, 9.896], [0.006, 0.124, 9.903], [-4.051, 12.037, 9.919], [0.011, 3.947, 9.926], [-0.048, 8.1, 9.939], [-3.981, 7.982, 9.931], [2.007, 8.739, 11.338], [-2.017, 3.275, 11.356], [-2.024, 11.932, 11.378], [-6.032, 8.06, 11.391], [1.981, 4.273, 11.399], [-2.015, 7.755, 11.47], [-4.216, 5.924, 12.774], [-3.814, 9.893, 12.79], [0.379, 6.254, 13.03], [-0.523, 9.949, 13.099], [-3.642, 14.01, 12.798], [0.963, 2.184, 13.069], [-1.893, 3.899, 14.64], [-2.488, 7.243, 15.28], [-3.497, 10.388, 15.979], [-1.44, 0.554, 14.739], [1.185, 3.162, 16.278], [0.322, 6.252, 16.723], [-0.179, 9.474, 16.465], [-5.072, 4.676, 15.989], [-5.997, 7.939, 16.108], [-4.455, 13.564, 15.892], [-1.535, 2.453, 17.972], [-2.62, 5.439, 18.153], [-3.142, 8.516, 18.619], [-4.353, 12.038, 18.961], [3.055, 7.381, 18.419], [0.404, 4.828, 19.798], [0.248, 8.18, 19.937], [-1.051, 11.07, 19.137], [-5.804, 6.314, 19.131], [-6.443, 9.598, 19.237]]}}, {"contact_face": "(10-10)", "contact_strains_percent": [1.6, -3.3], "area_angstrom2": 96.7, "formula": "Al24As56Ga24Tl41", "electron_barrier_eV": 1.16, "hole_barrier_eV": 0.58, "interface_energy_J_per_m2": 0.68, "k_mesh": [4, 4, 1], "largest_force_eV_per_angstrom": 0.049, "relaxation_settled": true, "thickest_mixed_layer_angstrom": 0.0, "contact_atoms": 41, "contact_atoms_over_3.6_angstrom_from_the_semiconductors": 26, "structure_from_the_learned_potential": {"lattice_angstrom": [[4.015, 8.029, 0.0], [-8.029, 8.029, 0.0], [4.948, 0.226, 38.202]], "species": ["Tl", "Tl", "Tl", "Tl", "Tl", "Tl", "Tl", "Tl", "Tl", "Tl", "Tl", "Tl", "Tl", "Tl", "Tl", "Tl", "As", "As", "As", "As", "As", "As", "As", "Al", "Al", "Al", "Al", "Al", "Al", "As", "As", "As", "As", "As", "As", "Ga", "Ga", "Ga", "Ga", "Ga", "Ga", "As", "As", "As", "As", "As", "As", "Al", "Al", "Al", "Al", "Al", "Al", "As", "As", "As", "As", "As", "As", "Ga", "Ga", "Ga", "Ga", "Ga", "Ga", "As", "As", "As", "As", "As", "As", "Al", "Al", "Al", "Al", "Al", "Al", "As", "As", "As", "As", "As", "As", "Ga", "Ga", "Ga", "Ga", "Ga", "Ga", "As", "As", "As", "As", "As", "As", "Al", "Al", "Al", "Al", "Al", "Al", "As", "As", "As", "As", "As", "As", "Ga", "Ga", "Ga", "Ga", "Ga", "Ga", "As", "As", "As", "As", "As", "As", "As", "Tl", "Tl", "Tl", "Tl", "Tl", "Tl", "Tl", "Tl", "Tl", "Tl", "Tl", "Tl", "Tl", "Tl", "Tl", "Tl", "Tl", "Tl", "Tl", "Tl", "Tl", "Tl", "Tl", "Tl", "Tl"], "cartesian_positions_angstrom": [[-4.475, 6.638, -17.378], [-6.395, 11.872, -15.597], [2.41, 10.21, -15.84], [-1.097, 8.416, -16.435], [-3.318, 13.173, -16.216], [-1.454, 5.347, -15.993], [-3.918, 9.887, -16.848], [-6.701, 8.47, -15.64], [-0.549, 11.575, -15.954], [1.981, 7.087, -15.708], [-3.909, 6.836, -13.889], [-3.865, 10.682, -13.248], [-0.286, 8.999, -13.235], [-0.012, 5.627, -12.936], [0.031, 2.017, -12.809], [-3.818, 14.321, -12.877], [-0.016, 12.012, -12.697], [2.003, 8.028, -11.525], [-5.921, 12.061, -11.517], [-2.011, 3.996, -11.33], [-5.318, 8.052, -11.33], [-2.036, 12.086, -11.312], [-2.718, 8.044, -11.296], [2.021, 6.037, -10.035], [1.977, 9.939, -9.961], [-5.906, 10.11, -9.974], [-2.133, 6.034, -9.899], [-5.894, 6.084, -9.875], [-2.101, 10.042, -9.882], [-0.014, 6.03, -8.612], [0.033, 1.997, -8.613], [-3.995, 14.099, -8.582], [-0.029, 9.988, -8.544], [-4.029, 10.108, -8.41], [-4.008, 5.978, -8.368], [0.002, 4.013, -7.171], [0.005, 0.026, -7.134], [0.003, 7.994, -7.117], [-4.017, 12.132, -7.067], [0.001, 11.968, -7.046], [-4.014, 8.051, -7.039], [-2.014, 12.044, -5.643], [-6.044, 8.033, -5.659], [1.983, 4.03, -5.679], [2.013, 8.028, -5.685], [-1.975, 3.998, -5.675], [-1.985, 8.029, -5.656], [-2.007, 10.037, -4.256], [-6.022, 6.022, -4.256], [-6.022, 10.037, -4.256], [2.007, 6.022, -4.256], [2.007, 10.037, -4.256], [-2.007, 6.022, -4.256], [0.0, 10.037, -2.844], [-4.015, 6.022, -2.844], [-4.015, 10.037, -2.844], [-4.015, 14.051, -2.844], [0.0, 2.007, -2.844], [0.0, 6.022, -2.844], [0.0, 12.044, -1.422], [-4.015, 8.029, -1.422], [-4.015, 12.044, -1.422], [0.0, 0.0, -1.422], [0.0, 4.015, -1.422], [0.0, 8.029, -1.422], [-2.007, 12.044, 0.0], [-6.022, 8.029, 0.0], [2.007, 4.015, 0.0], [2.007, 8.029, 0.0], [-2.007, 4.015, 0.0], [-2.007, 8.029, 0.0], [-2.007, 10.037, 1.411], [-6.022, 6.022, 1.411], [-6.022, 10.037, 1.411], [2.007, 6.022, 1.411], [2.007, 10.037, 1.411], [-2.007, 6.022, 1.411], [0.0, 10.037, 2.822], [-4.015, 6.022, 2.822], [-4.015, 10.037, 2.822], [-4.015, 14.051, 2.822], [0.0, 2.007, 2.822], [0.0, 6.022, 2.822], [0.0, 12.044, 4.245], [-4.015, 8.029, 4.245], [-4.015, 12.044, 4.245], [0.0, 0.0, 4.245], [0.0, 4.015, 4.245], [0.0, 8.029, 4.245], [-1.997, 12.017, 5.676], [-6.01, 8.044, 5.667], [2.01, 3.992, 5.679], [2.015, 8.044, 5.67], [-2.02, 3.993, 5.67], [-2.023, 8.052, 5.668], [-2.088, 6.024, 7.027], [-5.984, 6.021, 7.034], [2.044, 6.022, 7.049], [-2.003, 2.003, 7.124], [-2.019, 10.028, 7.142], [-6.017, 10.027, 7.133], [-0.049, 6.014, 8.318], [-3.944, 14.06, 8.431], [-4.044, 6.03, 8.523], [0.007, 9.996, 8.56], [-4.026, 10.064, 8.59], [0.001, 1.971, 8.57], [0.026, 4.111, 9.81], [-0.021, 7.882, 9.87], [-0.076, 12.049, 9.954], [-3.931, 12.146, 9.962], [-4.104, 8.021, 10.0], [-3.948, 15.965, 9.98], [1.993, 4.7, 11.276], [-1.959, 3.852, 11.272], [-2.0, 7.999, 11.39], [1.97, 7.285, 11.304], [-1.992, 12.016, 11.556], [-6.047, 8.218, 11.562], [-1.904, 5.878, 12.618], [-3.818, 10.079, 13.115], [-0.037, 9.977, 12.868], [0.374, 2.406, 12.955], [-3.765, 14.194, 13.165], [-4.679, 6.068, 13.414], [0.803, 6.07, 13.902], [-2.058, 4.095, 15.639], [-1.237, 11.398, 15.916], [4.992, 8.54, 16.054], [-4.01, 9.916, 16.83], [-1.747, 7.922, 15.41], [-3.875, 13.354, 16.508], [1.304, 3.721, 16.108], [1.772, 8.766, 15.601], [-4.507, 6.568, 16.67], [-2.634, 10.937, 19.682], [2.824, 7.595, 18.616], [0.452, 12.462, 18.975], [-5.944, 9.222, 19.378], [-0.44, 6.026, 17.798], [-0.132, 9.289, 18.273], [-2.37, 14.105, 19.565], [-0.746, 2.796, 18.763], [-2.913, 7.67, 19.52], [2.328, 4.402, 19.288]]}, "structure_relaxed_in_r2scan": {"lattice_angstrom": [[4.015, 8.029, 0.0], [-8.029, 8.029, 0.0], [4.652, 0.224, 38.132]], "species": ["Tl", "Tl", "Tl", "Tl", "Tl", "Tl", "Tl", "Tl", "Tl", "Tl", "Tl", "Tl", "Tl", "Tl", "Tl", "Tl", "As", "As", "As", "As", "As", "As", "As", "Al", "Al", "Al", "Al", "Al", "Al", "As", "As", "As", "As", "As", "As", "Ga", "Ga", "Ga", "Ga", "Ga", "Ga", "As", "As", "As", "As", "As", "As", "Al", "Al", "Al", "Al", "Al", "Al", "As", "As", "As", "As", "As", "As", "Ga", "Ga", "Ga", "Ga", "Ga", "Ga", "As", "As", "As", "As", "As", "As", "Al", "Al", "Al", "Al", "Al", "Al", "As", "As", "As", "As", "As", "As", "Ga", "Ga", "Ga", "Ga", "Ga", "Ga", "As", "As", "As", "As", "As", "As", "Al", "Al", "Al", "Al", "Al", "Al", "As", "As", "As", "As", "As", "As", "Ga", "Ga", "Ga", "Ga", "Ga", "Ga", "As", "As", "As", "As", "As", "As", "As", "Tl", "Tl", "Tl", "Tl", "Tl", "Tl", "Tl", "Tl", "Tl", "Tl", "Tl", "Tl", "Tl", "Tl", "Tl", "Tl", "Tl", "Tl", "Tl", "Tl", "Tl", "Tl", "Tl", "Tl", "Tl"], "cartesian_positions_angstrom": [[-4.405, 6.543, -17.314], [-6.445, 11.925, -15.673], [2.513, 10.324, -15.935], [-1.128, 8.542, -16.544], [-3.316, 12.961, -16.227], [-1.472, 5.479, -16.101], [-4.051, 9.758, -16.919], [-6.713, 8.39, -15.524], [-0.468, 11.584, -15.94], [1.931, 7.207, -15.676], [-3.925, 6.811, -13.856], [-3.88, 10.599, -13.255], [-0.246, 8.946, -13.288], [-0.018, 5.537, -12.96], [0.012, 1.968, -12.783], [-3.92, 14.234, -12.894], [-0.022, 11.958, -12.691], [1.981, 8.018, -11.503], [-5.913, 12.076, -11.491], [-2.024, 3.998, -11.317], [-5.318, 8.055, -11.31], [-2.041, 12.081, -11.324], [-2.731, 8.041, -11.285], [2.01, 6.034, -10.008], [1.967, 9.942, -9.951], [-5.915, 10.111, -9.957], [-2.132, 6.034, -9.887], [-5.907, 6.072, -9.878], [-2.1, 10.049, -9.883], [-0.019, 6.032, -8.587], [0.024, 2.001, -8.598], [-4.002, 14.1, -8.567], [-0.036, 9.989, -8.531], [-4.03, 10.113, -8.406], [-4.018, 5.98, -8.365], [-0.004, 4.014, -7.157], [0.004, 0.026, -7.123], [-0.005, 7.997, -7.103], [-4.017, 12.133, -7.061], [-0.006, 11.97, -7.045], [-4.02, 8.053, -7.043], [-2.015, 12.045, -5.645], [-6.042, 8.034, -5.661], [1.982, 4.031, -5.681], [2.011, 8.03, -5.687], [-1.985, 3.999, -5.677], [-1.997, 8.029, -5.659], [-2.007, 10.037, -4.256], [-6.022, 6.022, -4.256], [-6.022, 10.037, -4.256], [2.007, 6.022, -4.256], [2.007, 10.037, -4.256], [-2.007, 6.022, -4.256], [0.0, 10.037, -2.844], [-4.015, 6.022, -2.844], [-4.015, 10.037, -2.844], [-4.015, 14.051, -2.844], [0.0, 2.007, -2.844], [0.0, 6.022, -2.844], [0.0, 12.044, -1.422], [-4.015, 8.029, -1.422], [-4.015, 12.044, -1.422], [0.0, 0.0, -1.422], [0.0, 4.015, -1.422], [0.0, 8.029, -1.422], [-2.007, 12.044, 0.0], [-6.022, 8.029, 0.0], [2.007, 4.015, 0.0], [2.007, 8.029, 0.0], [-2.007, 4.015, 0.0], [-2.007, 8.029, 0.0], [-2.007, 10.037, 1.411], [-6.022, 6.022, 1.411], [-6.022, 10.037, 1.411], [2.007, 6.022, 1.411], [2.007, 10.037, 1.411], [-2.007, 6.022, 1.411], [0.0, 10.037, 2.822], [-4.015, 6.022, 2.822], [-4.015, 10.037, 2.822], [-4.015, 14.051, 2.822], [0.0, 2.007, 2.822], [0.0, 6.022, 2.822], [0.0, 12.044, 4.245], [-4.015, 8.029, 4.245], [-4.015, 12.044, 4.245], [0.0, 0.0, 4.245], [0.0, 4.015, 4.245], [0.0, 8.029, 4.245], [-1.998, 12.016, 5.67], [-6.011, 8.046, 5.662], [2.011, 3.993, 5.67], [2.014, 8.046, 5.666], [-2.02, 3.996, 5.662], [-2.021, 8.053, 5.665], [-2.086, 6.025, 7.024], [-5.977, 6.019, 7.031], [2.04, 6.021, 7.042], [-1.998, 2.009, 7.116], [-2.012, 10.03, 7.14], [-6.011, 10.029, 7.125], [-0.047, 6.009, 8.323], [-3.945, 14.064, 8.418], [-4.037, 6.026, 8.518], [0.019, 10.005, 8.557], [-4.02, 10.07, 8.583], [0.008, 1.984, 8.558], [0.022, 4.108, 9.826], [-0.005, 7.888, 9.856], [-0.04, 12.052, 9.963], [-3.941, 12.155, 9.954], [-4.103, 8.021, 9.983], [-3.951, 15.974, 9.956], [2.003, 4.729, 11.261], [-1.952, 3.862, 11.307], [-1.992, 7.996, 11.35], [1.984, 7.279, 11.278], [-1.986, 12.056, 11.524], [-6.048, 8.229, 11.526], [-1.908, 5.911, 12.634], [-3.748, 10.039, 13.088], [-0.099, 9.985, 12.892], [0.438, 2.416, 12.982], [-3.804, 14.245, 13.239], [-4.716, 6.074, 13.403], [0.791, 6.131, 13.9], [-1.993, 4.17, 15.564], [-1.207, 11.498, 15.849], [4.977, 8.628, 16.277], [-3.959, 9.996, 16.806], [-1.741, 7.884, 15.51], [-3.775, 13.454, 16.608], [1.352, 3.765, 16.093], [1.821, 8.851, 15.516], [-4.524, 6.634, 16.762], [-2.625, 10.873, 19.61], [2.686, 7.54, 18.587], [0.47, 12.388, 18.871], [-5.91, 9.143, 19.4], [-0.497, 5.97, 17.823], [-0.159, 9.286, 18.092], [-2.375, 14.062, 19.6], [-0.79, 2.747, 18.724], [-2.882, 7.602, 19.589], [2.329, 4.337, 19.208]]}}], "notes_on_the_results": {"notes": ["in cells 1, 2 and 3 the two interfaces together are rich in the semiconductor's anions, as the search could choose among a face's endings and add atoms; a real contact with fewer to draw on could have another barrier", "the search could add or remove atoms at the chemical potentials given, as if from a reservoir, and the interface energy includes what that gained; had the two crystals been their only source, with pure elements left over or the alloy's proportions shifted, the same cells would give 0.94 J/m², or less if those elements reacted in turn", "in cells 1 and 3 the thin contact has sheared, changed its structure or lost its order, as most atoms in its middle have left its crystal's sites, and the interface energy includes what that gained", "along (001) this ordered alloy is a stack of pure planes, and the search tried only three of each face's four endings, so which parent compound's layer meets the contact, and a surplus of up to a plane, may come from that limit or from only a slight preference"]}, "run_times": ["structure search with the learned potential PET-MAD, 3 runs (143 to 145 atoms): 348 to 491 s each on 16 vCPUs (Intel Xeon).", "r²SCAN relaxation in our DFT code, 3 runs (143 to 145 atoms): 181 to 979 s each on 16 vCPUs (AMD EPYC).", "r²SCAN single point in our DFT code (144 atoms): 326 s on 60 vCPUs (AMD EPYC).", "r²SCAN single point in our DFT code, 2 runs (143 to 145 atoms): 303 to 584 s each on 60 vCPUs (AMD EPYC)."]}